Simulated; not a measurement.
{"formula": "Ag2Mn2InS6", "space_group": "C2/m", "property": "Bader charges", "method": {"name": "r²SCAN, with Bader's analysis of the density", "program": "our DFT code", "known_error": "In our tests on over 100 crystals, our DFT code's and VASP's mean charges of an element differed by 0.01 e in the median, and by about 0.3 e at most, in perchlorates, where our DFT code's match a calculation with all the electrons."}, "notes": ["A Bader charge is not an oxidation state: in a salt it's usually smaller, and in an alloy it also counts how the atoms share the space.", "Our own script averages the atoms' charges, and gives any maximum of the density on a bond between two like atoms of a non-metal or metalloid to those atoms.", "Electrons between the atoms, as in an electride, count as an atom's unless the density has a maximum there.", "The remaining notes are on the crystal's structure and ground state.", "Without a U, r²SCAN can turn an insulating sulfide or selenide with moments into a metal, as r²SCAN did GaV₄S₈ in our tests, though most such metals had no gap in HSE06 either.", "r²SCAN can give a metal moments that are too large, or that the real one lacks, and can choose the wrong order."], "structure": {"cell": {"a": 6.208, "b": 10.829, "c": 6.61, "beta": 107.16}, "sites": [["Ag", "4g", 0, 0.1584, 0], ["Mn", "4h", 0, 0.3335, 0.5], ["In", "2c", 0, 0, 0.5], ["S", "4i", 0.286, 0, 0.2816], ["S", "8j", 0.2394, 0.18, 0.7202]], "relaxed_in": "r²SCAN", "starting_structure": "a calculated one from the Alexandria database"}, "values": {"mean_charges_e": {"Ag": 0.55, "Mn": 1.35, "In": 1.42, "S": -0.87}, "mean_basin_volumes_Å3": {"Ag": 18.1, "Mn": 9.9, "In": 14.5, "S": 23.6}}, "ground_state": {"method": "r²SCAN", "program": "our DFT code", "energy_above_hull_meV_per_atom": 54, "magnetic_order": "ferromagnetic"}, "run_times": {"this_property": ["Our DFT code, r²SCAN single point with Bader charges (11 atoms, 8×8×8 k-mesh, spin-polarised): 47 s on 16 vCPUs (AMD EPYC)."]}}